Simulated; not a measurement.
{"formula": "MgUCl6", "space_group": "C2/m", "property": "effective masses", "method": {"name": "r²SCAN+rVV10 without spin–orbit coupling or phonons, as the bare bands' conductivity masses, averaged over each edge's carriers at 300 K", "program": "The DFT code and BoltzTraP2 26.3.1"}, "notes": ["A carrier's mass is the harmonic mean over directions.", "The distance to the next band is the least at one k-point, among the states within 0.1 eV of the edge.", "A density-of-states mass is that of one band with both spins which would hold as many carriers.", "The moments are held in their order, which a real crystal may have lost at 300 K. Another order, even of nearly the same energy, can halve or double a heavy mass.", "Values are capped at 50 mₑ. A heavier mass is only rough, and the interpolation's noise can make it far too light.", "In reality an actinide's 5f bands are much changed by spin–orbit coupling and by correlation, which are left out, so the figures for any edge that is made of them are only a rough guide.", "Coordinates of k are in the reciprocal axes of the conventional cell.", "The remaining notes are on the crystal's structure and ground state.", "A partly filled 5f shell has several states in r²SCAN, and a calculation can end in one that is up to 0.1 eV per atom above the lowest, with another gap and another ranking of the magnetic orders. In our tests against measurement, r²SCAN bound uranium's fluorides and chlorides too strongly, by 0.06 to 0.24 eV per atom, and most at its highest valences.", "The ground state's moments on uranium are the spins alone, without the orbital moments that spin–orbit coupling brings. The real moments on uranium, and their order, may be quite different, or they may vanish.", "r²SCAN puts the filled 5f levels of uranium too high and the empty ones too low, so the real gap may be much wider than r²SCAN's, as it was by 1.5 to 2 eV in our tests of three dioxides.", "r²SCAN+rVV10 can choose the wrong magnetic order, or give one to a crystal that really has none."], "caution": "Some of these results are doubtful; see the notes after them.", "structure": {"cell": {"a": 6.419, "b": 10.882, "c": 6.355, "beta": 107.05}, "sites": [["Mg", "2a", 0, 0, 0], ["U", "2d", 0, 0.5, 0.5], ["Cl", "4i", 0.249, 0, 0.756], ["Cl", "8j", 0.2327, 0.1587, 0.2396]], "relaxed_in": "r²SCAN+rVV10", "starting_structure": "a calculated one from the Alexandria database"}, "values": {"electron_mass_mₑ": 14, "electron_masses_by_direction_mₑ": {"at 6° from a": 6.2, "at 6° from the normal to the ab plane": 24, "along b": "over 50"}, "electron_mass_within_layers_mₑ": 9.8, "electron_density_of_states_mass_mₑ": 11, "effective_density_of_conduction_states_at_300_K_per_cm3": 9.8e+20, "conduction_bottom_at": "zone-boundary point k = (0.5, 0.5, 0)", "distance_to_the_next_conduction_band_of_its_spin_eV": 0.0, "distance_to_the_conduction_bottom_of_the_other_spin_eV": 0.82, "hole_mass_mₑ": 16, "hole_masses_by_direction_mₑ": {"along a": 7.0, "normal to the ab plane": 39, "along b": 48}, "hole_mass_within_layers_mₑ": 12, "hole_density_of_states_mass_mₑ": 10, "effective_density_of_valence_states_at_300_K_per_cm3": 8.3e+20, "valence_top_at": "near k = (0.55, 0, −0.14)", "distance_to_the_next_valence_band_of_its_spin_eV": 0.0, "distance_to_the_valence_top_of_the_other_spin_eV": 1.8}, "ground_state": {"method": "r²SCAN+rVV10", "program": "dft", "energy_above_hull_meV_per_atom": 57, "magnetic_order": "ferromagnetic", "kind_of_order_is_decided_in_this_method": false}, "notes_on_the_results": {"notes": ["Those differ slightly, which adds to the error of any difference between the runs, and can by itself fail a check.", "Electrons, whose edge lies at the zone-boundary point k = (0.5, 0.5, 0): 6.19 mₑ at 6° from a, 23.8 at 6° from the normal to the ab plane and 56 along b, with a harmonic mean of 13.6. Within the layers the mass runs from 6.19 mₑ at 6° from a to 23.8 at 6° from the normal to the ab plane, with a harmonic mean of 9.83. Their density-of-states mass, that of one band with both spins which would hold as many carriers as all their valleys do, is 11.5 mₑ. At the edge's own wavevector, the next band of its spin lies 0.09 eV higher. Among the states within 0.1 eV of the edge, that vertical distance falls to zero. The other spin's edge lies about 0.82 eV higher.", "The valence band comes within 0.02 eV of its top at the zone-boundary point k = (0.5, 0.5, 0) too.", "The gap of these bands, 1.05 eV, is well under HSE06's, 3.16, so their edges may be other states than the real ones, or have other shapes.", "The remaining notes are on the crystal's structure and ground state.", "The magnetic order is undecided, since the lowest states are too close to rank with confidence.", "The gap depends on the order: in r²SCAN+rVV10 and on the same k-points, another state, with opposed spins and no net moment, has a gap that is 0.06 eV wider."], "on_the_method": {"known_error": "We have no test on magnets or on bands as narrow as its electrons' and holes', whose masses depend strongly on the functional, and whose real carriers often hop as small polarons."}}, "run_times": {"this_property": ["r²SCAN+rVV10 single point with band energies, 2 runs (8 atoms, 192 k-points, bands at 84 k-points, spin-polarised): 13 to 28 s each on 16 vCPUs (Intel Xeon).", "r²SCAN+rVV10 single point with band energies, 5 runs (8 atoms, 192 k-points, spin-polarised): from 2.6 min (bands at 286 k-points) to 3.4 min (bands at 84 k-points) on 16 vCPUs, summing to 15 min.", "BoltzTraP2, band interpolation and Boltzmann transport (8 atoms, 5 bands, 342 irreducible k-points): 4 s on 4 vCPUs (Intel Xeon).", "Together these used 4.2 vCPU-hours."]}}